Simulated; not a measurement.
{"formula": "In2Ta2NbSe6", "space_group": "R32", "property": "Bader charges", "method": {"name": "r²SCAN, with Bader's analysis of the density", "program": "our DFT code", "known_error": "In our tests on over 100 crystals, our DFT code's and VASP's mean charges of an element differed by 0.01 e in the median, and by about 0.3 e at most, in perchlorates, where our DFT code's match a calculation with all the electrons."}, "notes": ["A Bader charge is not an oxidation state: in a salt it's usually smaller, and in an alloy it also counts how the atoms share the space.", "Our own script averages the atoms' charges, and gives any maximum of the density on a bond between two like atoms of a non-metal or metalloid to those atoms.", "Electrons between the atoms, as in an electride, count as an atom's unless the density has a maximum there.", "The values leave out spin–orbit coupling."], "caution": "The crystal's structure or ground state is in some doubt; see the notes after the results.", "values": {"mean_charges_e": {"In": 0.6, "Ta": 1.53, "Nb": 1.41, "Se": -0.94}, "mean_basin_volumes_Å3": {"In": 31.0, "Ta": 14.6, "Nb": 14.4, "Se": 26.9}}, "structure": {"cell": {"a": 6.052, "c": 25.683}, "sites": [["In", "6c", 0, 0, 0.1483], ["Ta", "6c", 0, 0, 0.3331], ["Nb", "3a", 0, 0, 0], ["Se", "18f", 0.0009, 0.3389, 0.0642]], "relaxed_in": "r²SCAN", "starting_structure": "a calculated one, made by putting other elements into a structure from the Materials Project or the Crystallography Open Database and relaxing it with the learned potential PET-OMat"}, "ground_state": {"method": "r²SCAN", "program": "our DFT code", "energy_above_hull_meV_per_atom": 7, "magnetic_order": "none"}, "notes_on_the_results": {"notes": ["The remaining notes are on the crystal's structure and ground state.", "The crystal's relaxation moved far from the starting structure."]}, "run_times": {"this_property": ["Our DFT code, r²SCAN single point with Bader charges (11 atoms, 320 k-points): 39 s on 4 vCPUs (AMD EPYC)."]}}